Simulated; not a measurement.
{"formula": "MgCd2Se2S", "space_group": "Cmc2_1", "property": "core-level shift in X-ray photoemission", "of": {"line": "Se 3d", "reference": "2H-NbSe₂, in space group 194"}, "method": {"name": "r²SCAN without spin–orbit coupling, with a core electron taken out of one atom in a supercell of 48 atoms, and the valence electrons relaxed (ΔSCF). Our own script subtracts the reference crystal's result", "program": "VASP 6.6.1, with our DFT code and pydefect 0.10.1 for a charged supercell's images", "known_error": "In our tests on 31 lines of mostly covalent crystals with a gap and no oxygen or halogen, it missed the measured shifts by 0.3 eV on average, usually too high, and by about 0.9 in diamond, AlN and ZnS, while in ionic oxides most shifts were about 1 eV too high."}, "notes": ["The hole leaves the supercell charged. The screening part includes a correction of +0.35 eV for its periodic images, with the electrons' permittivity of 5.2 to 5.3 that our DFT code gives in r²SCAN.", "Counted from the valence band's top, as the known error's measurements of such crystals are too, a shift tells as much of that top as of the atom's charge. Counted from the Fermi level, as most spectra are, the line would lie higher by up to that top's real distance from the conduction band. The top is r²SCAN's, whose error differs between kinds of state, so a small shift between two crystals with unlike tops may be the functional's.", "A positive shift is a higher binding energy than the reference's. The initial-state part is from the level's depth in the ground state, and the screening part is positive where the hole is screened less well than in the reference. Satellites, vibrations and surfaces are left out.", "The level's depth is from the crystal's own cell, and the screening part from two runs of the supercell with the same settings, with the hole and without. There the hole's atom is a species of its own, and the others may have softer PAW files.", "The reference was calculated at its measured structure.", "The remaining notes are on the crystal's structure and ground state.", "The gap in r²SCAN+rVV10 is typically 20 to 30% too narrow, by our tests."], "structure": {"cell": {"a": 12.679, "b": 7.286, "c": 6.844}, "sites": [["Mg", "4a", 0, 0.153, 0], ["Cd", "8b", 0.1608, 0.3266, 0.4818], ["Se", "8b", 0.1607, 0.327, 0.869], ["S", "4a", 0, 0.1538, 0.3571]], "relaxed_in": "r²SCAN+rVV10", "starting_structure": "a calculated one from the Alexandria database"}, "values": {"binding_energy_from_the_valence_band_top_eV": 52.82, "binding_energy_shift_eV": -0.28, "initial_state_part_eV": -1.13, "screening_part_eV": 0.85, "counted_from": "the valence band's top", "reference_counted_from": "the Fermi level"}, "ground_state": {"method": "r²SCAN+rVV10", "program": "our DFT code", "energy_above_hull_meV_per_atom": 42, "magnetic_order": "none"}, "run_times": {"this_property": ["Our DFT code, r²SCAN DFPT permittivity and Born charges with their ground state (12 atoms, 72 k-points, further k-points of its own for the field's response): 35 s on 16 vCPUs (AMD EPYC).", "pydefect, image-charge correction: 3 s on 4 vCPUs (AMD EPYC).", "Its runs, timed or not, include those on its reference."]}}